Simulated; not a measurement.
{"formula": "Ti3Mo3Ga2", "space_group": "Pmm2", "property": "orbital make-up of the electronic states", "method": {"name": "r²SCAN, with Löwdin's projections of the states", "program": "our DFT code", "known_error": "In our tests on 61 crystals, our DFT code and VASP agreed within 0.05 eV on a centre and 1 point on a share nine times in ten, but another choice of orbitals often changes a share by 10 to 60% of itself, and typically moves a centre by 0.1 eV, or by 0.3 for an early metal's d and 0.7 for a metal's p."}, "notes": ["Our DFT code projects the states on free atoms' orbitals, made orthogonal by Löwdin's method, and our own script averages over energy, so counts and shares are approximate.", "A shell's centre is the mean energy of the middle 80% of its filled states, over all its element's atoms, and its marks are the means around their 10% and 90% points. Its count includes its share of the bonds, so a formally empty shell has one too.", "Energies are from the Fermi level, and states are counted down to −17 eV. A shell may have gaps between its marks, so its centre is a mean and needn't be a level. Weight in a distant band can pull a mark far out, and the centre too.", "Densities of states are of both spins, and are converged to about 5%, except beside narrow peaks and in dips. Those at the Fermi level are averaged over about 0.1 eV, so beside a steep edge they take in its tail.", "The rest of the states lies in shells that aren't named, such as most elements' outer s, or in no orbital, as between the atoms. Most metals' empty p shells aren't projected on, so their neighbours' counts and shares take in part of that weight."], "caution": "The crystal's structure or ground state is in some doubt; see the notes after the results.", "structure": {"cell": {"a": 5.037, "b": 5.001, "c": 4.921}, "sites": [["Ti", "1a", 0, 0, 0], ["Ti", "2f", 0.2529, 0.5, 0.2582], ["Mo", "1a", 0, 0, 0.5047], ["Mo", "2h", 0.5, 0.2613, 0.7431], ["Ga", "1b", 0, 0.5, 0.7551], ["Ga", "1c", 0.5, 0, 0.2482]], "relaxed_in": "r²SCAN", "starting_structure": "a calculated one from the Open Quantum Materials Database"}, "values": {"filled_shells": {"Ti 3d": {"electrons_per_atom": 2.9, "centre_eV": -1.49, "lower_mark_eV": -3.7, "upper_mark_eV": -0.2}, "Mo 4d": {"electrons_per_atom": 5.4, "centre_eV": -2.11, "lower_mark_eV": -4.2, "upper_mark_eV": -0.4}, "Ga 4s": {"electrons_per_atom": 1.1, "centre_eV": -7.19, "lower_mark_eV": -8.1, "upper_mark_eV": -4.1}, "Ga 4p": {"electrons_per_atom": 2.5, "centre_eV": -2.79, "lower_mark_eV": -4.5, "upper_mark_eV": -0.8}}, "states_at_the_fermi_level_per_eV_per_atom": 1.17, "mean_states_per_eV_per_atom_in_ranges_from_the_fermi_level": {"−1.5 to 0 eV": 0.98, "−0.3 to 0 eV": 1.12, "0 to 0.3 eV": 0.97, "0 to 1.5 eV": 0.64}, "shares_at_the_fermi_level_percent": {"Ti 3d": 46, "Mo 4d": 38, "Ga 4p": 7, "Ga 4s": 1, "the rest": 8}, "states_at_the_fermi_level_per_eV_per_atom_of_its_element": {"Ti 3d": 1.44, "Mo 4d": 1.2, "Ga 4s": 0.038, "Ga 4p": 0.33}}, "ground_state": {"method": "r²SCAN", "program": "our DFT code", "energy_above_hull_meV_per_atom": 106, "magnetic_order": "antiferromagnetic", "kind_of_order_is_decided_in_this_method": false}, "notes_on_the_results": {"notes": ["Within 1.5 eV of the Fermi level the density of states, per eV and atom and averaged over about 0.1 eV, is highest (1.23) at −0.05 eV. Within 1.5 eV of the Fermi level it is lowest (0.42) at +0.80 eV.", "The remaining notes are on the crystal's structure and ground state.", "The magnetic order is undecided, since the lowest states are too close to rank with confidence. DFT often gives a metal weak moments that the real one lacks, so this one's may not be real."]}, "run_times": {"this_property": ["Our DFT code, r²SCAN single point with density of states (16 atoms, 196 k-points, 1,274-point k-mesh for the density of states, spin-polarised): 5.2 min on 16 vCPUs (Intel Xeon)."]}}